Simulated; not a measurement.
{"formula": "KTl3Cl4", "space_group": "Cmmm", "property": "spin–orbit splittings at the band edges", "method": {"name": "r²SCAN with spin–orbit coupling", "program": "dft", "known_error": "In our tests on 11 semiconductors with no atom heavier than tellurium, r²SCAN's split-off energies were typically 5% under the measured ones (in Carrier and Wei, arXiv:cond-mat/0403409), while its gaps are usually too narrow, and its spin splittings have had only one test against measurement (Sakano et al., arXiv:1205.3005)."}, "notes": ["The bands, and so the gap, were made self-consistent with spin–orbit coupling, with no atom moved.", "The crystal has an inversion, which with time reversal keeps every level twofold, so no band's spins are split.", "Coordinates of k are in the reciprocal axes of the conventional cell.", "The remaining notes are on the crystal's structure and ground state.", "Without spin–orbit coupling, the gap in r²SCAN+rVV10 of a halide of Tl or Pb is typically about 10% too narrow.", "With spin–orbit coupling a gap in r²SCAN+rVV10 is usually too narrow, so it needn't be nearer the real one than the gap without."], "values": {"r²SCAN_gap_without_the_coupling_eV": 2.78, "r²SCAN_gap_with_the_coupling_eV": 2.48, "valence_top_at": "Γ", "conduction_bottom_at": "zone-boundary point k = (0, 1, 0.5)", "valence_spin_splitting_meV": 0, "valence_spin_splitting_coefficient_α_eV_Å": 0, "conduction_spin_splitting_meV": 0, "conduction_spin_splitting_coefficient_α_eV_Å": 0}, "structure": {"cell": {"a": 8.995, "b": 12.664, "c": 4.46}, "sites": [["K", "2a", 0, 0, 0], ["Tl", "2b", 0.5, 0, 0], ["Tl", "4f", 0.25, 0.25, 0.5], ["Cl", "4h", 0.2428, 0, 0.5], ["Cl", "4i", 0, 0.2459, 0]], "relaxed_in": "r²SCAN+rVV10", "starting_structure": "a calculated one from the Alexandria database"}, "ground_state": {"method": "r²SCAN+rVV10", "program": "dft", "energy_above_hull_meV_per_atom": 29, "magnetic_order": "none"}, "notes_on_the_results": {"notes": ["Without the coupling, neither edge is a threefold level that lies clear of the other bands, so no split-off energy is given."]}, "run_times": {"this_property": ["r²SCAN single point, 2 runs (8 atoms): 7 s (45 k-points) and 14 s (144 k-points) on 4 vCPUs (Intel Xeon).", "r²SCAN single point with band energies, 2 runs (8 atoms, 45 k-points): 10 s (bands at 17 k-points) and 18 s (bands at 63 k-points) on 4 vCPUs (Intel Xeon).", "r²SCAN+SOC single point with band energies (8 atoms, 45 k-points, with a search for the band edges over many further k-points): 10 s on 16 vCPUs (Intel Xeon).", "Together these used 5.9 vCPU-minutes."]}}